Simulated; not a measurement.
{"formula": "Ca3ScMg4", "space_group": "P4/mmm", "property": "Bader charges", "method": {"name": "r²SCAN, with Bader's analysis of the density", "program": "our DFT code", "known_error": "In our tests on over 100 crystals, our DFT code's and VASP's mean charges of an element differed by 0.01 e in the median, and by about 0.3 e at most, in perchlorates, where our DFT code's match a calculation with all the electrons."}, "notes": ["Sites are numbered by element in the order of the structure's list, and are given only where an element's atoms differ by 0.05 e or more.", "A Bader charge is not an oxidation state: in a salt it's usually smaller, and in an alloy it also counts how the atoms share the space.", "Our own script averages the atoms' charges, and gives any maximum of the density on a bond between two like atoms of a non-metal or metalloid to those atoms.", "Electrons between the atoms, as in an electride, count as an atom's unless the density has a maximum there."], "caution": "The crystal's structure or ground state is in some doubt; see the notes after the results.", "values": {"mean_charges_e": {"Ca": 1.19, "Sc": 0.78, "Mg": -1.09}, "charges_of_unlike_sites_e": {"Mg1": -1.22, "Mg2": -0.96}, "mean_basin_volumes_Å3": {"Ca": 18.1, "Sc": 21.0, "Mg": 39.3}}, "structure": {"cell": {"a": 3.803, "c": 16.088}, "sites": [["Ca", "1a", 0, 0, 0], ["Ca", "2g", 0, 0, 0.2647], ["Sc", "1b", 0, 0, 0.5], ["Mg", "2h", 0.5, 0.5, 0.1316], ["Mg", "2h", 0.5, 0.5, 0.397]], "relaxed_in": "r²SCAN", "starting_structure": "a calculated one from the Alexandria database"}, "ground_state": {"method": "r²SCAN", "program": "our DFT code", "energy_above_hull_meV_per_atom": 44, "magnetic_order": "ferromagnetic", "kind_of_order_is_decided_in_this_method": false}, "notes_on_the_results": {"notes": ["The remaining notes are on the crystal's structure and ground state.", "The magnetic order is undecided, since the lowest states are too close to rank with confidence. DFT often gives a metal weak moments that the real one lacks, so this one's may not be real."]}, "run_times": {"this_property": ["Our DFT code, r²SCAN single point with Bader charges (8 atoms, 392 k-points, spin-polarised): 73 s on 4 vCPUs (AMD EPYC)."]}}